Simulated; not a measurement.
{"formula": "RbCuMnCl5", "space_group": "C2/c", "property": "relaxed structure and formation energy", "method": {"name": "r²SCAN+U+rVV10 (U = 1.7 eV on Mn)", "program": "dft", "known_error": "On oxides and halides with a U in our tests, it missed measured formation enthalpies by 0.03 eV per atom and volumes by 2% on average. Its competing phases and elements may have used any of our builds. Put on one zero, their energies agreed within 0.13 meV per atom in nine of ten, but about one magnetic run in fifty ended in another state."}, "notes": ["A learned potential took the relaxation's first steps, and DFT finished it. No distortion of lower symmetry was looked for, except any that an order of spins or orbitals brings, so the crystal may be unstable against one.", "The hull is built from a list of measured and predicted phases of these elements, in the same method. Most of those were relaxed by a learned potential and then loosely by DFT, which in a few left the potential's cell as it was.", "The energies of the metals with a U, and of O₂, F₂ and Cl₂, each have a shift that is fitted to measured formation enthalpies.", "A label such as Cl1 counts that element's sites, in the structure's order.", "The formation energy is relative to bcc Rb, fcc Cu, Mn's fitted energy and Cl₂'s fitted energy.", "Our list of phases has no other structure of this formula, so none was compared.", "r²SCAN binds monovalent Cu in halides too weakly against divalent Cu and the metal, by 0.3 to 0.5 eV for each Cu atom in our tests against measurement. So it makes the real CuCl, CuBr and CuI unstable, and halides with less Cu too stable.", "r²SCAN+U+rVV10 can choose the wrong magnetic order, or give one to a crystal that really has none."], "caution": "Some of these results are doubtful; see the notes after them.", "values": {"formation_energy_eV_per_atom": -1.422, "energy_above_hull_meV_per_atom": 60, "band_gap_eV": 0.13, "gap_is_direct": false, "least_direct_gap_eV": 0.21, "density_g_per_cm3": 3.12, "volume_Å3_per_atom": 25.4, "magnetic_order": "ferrimagnetic", "kind_of_order_is_decided_in_this_method": true, "net_moment_μB_per_formula_unit": 4.0, "dimensions_of_bonding": 3, "is_polar": false, "nearest_neighbours_Å": {"Cu–Cl": 2.26, "Mn–Cl": 2.43, "Rb–Cl": 3.2}, "neighbours": {"Rb": "9 Cl at 3.20 to 3.77 Å", "Cu": "4 Cl at 2.26 Å [CuCl₄, with angles of 97, 101, 104 and 131°]", "Mn": "6 Cl (2 at 2.43, 2 at 2.56 and 2 at 2.58 Å) [MnCl₆ octahedron, angles 85 to 95°]", "Cl1": "2 Mn at 2.43 Å (141° apart) and 1 Rb at 3.20 Å", "Cl2": "1 Cu at 2.26 Å, 1 Mn at 2.56 Å (Cu–Cl–Mn 136°) and 2 Rb at 3.20 and 3.38 Å", "Cl3": "1 Cu at 2.26 Å, 1 Mn at 2.58 Å (Cu–Cl–Mn 130°) and 2 Rb at 3.21 and 3.77 Å"}, "lowest_mixture_of_other_formulas": [{"formula": "RbMnCl3", "space_group": "P6_3/mmc", "share_of_atoms": 0.625, "formation_energy_eV_per_atom": -1.933, "structure_is_from": "the Materials Project"}, {"formula": "CuCl2", "space_group": "C2/m", "share_of_atoms": 0.375, "formation_energy_eV_per_atom": -0.73, "structure_is_from": "the Materials Project"}], "energy_above_that_mixture_meV_per_atom": 60}, "structure": {"cell": {"a": 7.916, "b": 11.921, "c": 9.158, "beta": 109.88}, "sites": [["Rb", "4e", 0, 0.3358, 0.25], ["Cu", "4e", 0, 0.6771, 0.25], ["Mn", "4a", 0, 0, 0], ["Cl", "4e", 0, 0.0671, 0.25], ["Cl", "8f", 0.0762, 0.2028, 0.5919], ["Cl", "8f", 0.1698, 0.4402, 0.9367]], "relaxed_in": "r²SCAN+U+rVV10 (U = 1.7 eV on Mn)", "before_relaxation": {"source": "a calculated one from the Alexandria database", "space_group": "C2/c", "cell": {"a": 8.549, "b": 11.53, "c": 9.314, "beta": 112.45}, "sites": [["Rb", "4e", 0, 0.3392, 0.25], ["Cu", "4e", 0, 0.6906, 0.25], ["Mn", "4a", 0, 0, 0], ["Cl", "4e", 0, 0.057, 0.25], ["Cl", "8f", 0.0907, 0.195, 0.5927], ["Cl", "8f", 0.2025, 0.43, 0.9218]]}}, "notes_on_the_results": {"notes": ["Through its 4 Cl, Cu shares corners with 4 Mn. Through its 6 Cl, Mn shares corners with 4 Cu and 2 Mn (Mn–Cl–Mn 141°). That count leaves out Rb.", "Occupations of the d shells' natural orbitals, out of 1 for each spin, with U = 1.7 eV on Mn: Mn, majority 1.00 × 3, 0.98, 0.96 and minority 0.11, 0.09, 0.03 × 2, 0.02.", "The electrons with a U may settle in several states, and this is the lowest that a search found in this cell.", "The band gap is indirect, from a point near k = (0.43, 0.05, −0.06) to a point near k = (0.08, 1, −0.42). Both edges of the gap belong to the majority spin. The least direct gap within one spin lies at the zone-boundary point k = (0.5, 0.5, 0). Here k is in the reciprocal axes of the conventional cell.", "The crystal has moments on Cu, which has no U, and in our tests on such compounds so narrow a gap in r²SCAN+U+rVV10 was typically a seventh of HSE06's."]}, "run_times": {"relaxation_and_ground_state": ["The learned potential PET-OMat, first guess at the structure, which DFT may not use (16 atoms): 15 s on 4 vCPUs (Intel Xeon).", "r²SCAN+U+rVV10 single point (16 atoms, 24 k-points, spin-polarised): 2.4 min on 4 vCPUs (Intel Xeon).", "r²SCAN+U+rVV10 single point, 3 runs (spin-polarised, light settings): from 17 s to 35 s (both of those: 16 atoms, 48 k-points) on 16 vCPUs, summing to 78 s.", "r²SCAN+U+rVV10 search for the lowest filling of the orbitals, 2 runs (16 atoms, spin-polarised, light settings): 28 s (8 k-points) and 46 s (9 k-points) on 4 vCPUs (Intel Xeon).", "r²SCAN+U+rVV10 single point, 3 runs (16 atoms, spin-polarised): from 16 s (16 k-points, light settings) to 27 s (24 k-points) on 4 vCPUs (Intel Xeon), summing to 62 s.", "r²SCAN+U+rVV10 single point, 32 runs (spin-polarised): from 7 s (16 atoms, 30 k-points, light settings) to 91 s (32 atoms, 24 k-points, light settings) on 16 vCPUs, summing to 16 min.", "r²SCAN+U+rVV10 relaxation, 3 runs (spin-polarised): from 18 s (16 atoms, 48 k-points, 2 steps) to 76 s (16 atoms, 100 k-points, 8 steps) on 16 vCPUs (Intel Xeon), summing to 2.6 min.", "r²SCAN+U+rVV10 single point with band energies, 3 runs (16 atoms, 96 k-points, spin-polarised): from 25 s (bands at 40 k-points) to 74 s (bands at 118 k-points) on 16 vCPUs (Intel Xeon), summing to 2.6 min.", "Together these used 6.3 vCPU-hours."]}}